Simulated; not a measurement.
{"formula": "La2CoRh4P3", "space_group": "P-4m2", "property": "relaxed structure and formation energy", "method": {"name": "r²SCAN", "program": "dft", "known_error": "On magnetic metals in our tests, it missed measured formation enthalpies by 0.08 eV per atom and volumes by 2% on average. Its competing phases and elements may have used any of our builds. Put on one zero, their energies agreed within 0.13 meV per atom in nine of ten, but about one magnetic run in fifty ended in another state."}, "notes": ["A learned potential took the relaxation's first steps, and DFT finished it. No distortion of lower symmetry was looked for, except any that an order of spins or orbitals brings, so the crystal may be unstable against one.", "The hull is built from a list of measured and predicted phases of these elements, in the same method. Most of those were relaxed by a learned potential and then loosely by DFT, which in a few left the potential's cell as it was.", "In our tests the cohesive energies of 22 transition metals missed by 0.4 eV per atom on average, and a compound carries its elements' errors in proportion.", "The states at the Fermi level are averaged over about 0.1 eV.", "A label such as Rh1 counts that element's sites, in the structure's order.", "Our list of phases has no other structure of this formula, so none was compared.", "r²SCAN puts the magnetic metals Cr, Fe and Co too low in energy beside many of their compounds, so one that has been made can seem unstable, most of all where that element is among its competing phases. In our tests, the formation energies of CoSb, Co₂P, Zr₂Co, HfCo₂, FeGe, FeSi and Cr₃Si lay about 0.1 to 0.2 eV per atom above measured ones, but those of Pt's alloys with Cr or Fe (CrPt₃, FePt, FePt₃ and Fe₃Pt) lay about as far below.", "r²SCAN can give a metal moments that are too large, or that the real one lacks, and can choose the wrong order."], "caution": "Some of these results are doubtful; see the notes after them.", "values": {"formation_energy_eV_per_atom": -1.053, "energy_above_hull_meV_per_atom": 73, "cohesive_energy_eV_per_atom": 5.5, "band_gap_eV": 0.0, "states_at_fermi_level_per_eV_per_atom": 0.57, "unenhanced_sommerfeld_coefficient_mJ_per_K2_per_mol_of_atoms": 1.35, "density_g_per_cm3": 8.25, "volume_Å3_per_atom": 16.92, "magnetic_order": "ferromagnetic", "kind_of_order_is_decided_in_this_method": false, "net_moment_μB_per_formula_unit": 2.5, "dimensions_of_bonding": 3, "is_polar": false, "nearest_neighbours_Å": {"Rh–P": 2.38, "Co–Rh": 2.41, "La–P": 3.16}, "neighbours": {"La": "6 P (4 at 3.16 and 2 at 3.19 Å), 8 Rh (4 at 3.16 and 4 at 3.26 Å) and 2 Co at 3.19 Å [LaP₆ trigonal prism; 1 more P at 3.85 Å]", "Co": "4 Rh at 2.41 Å, 4 P at 2.92 Å and 4 La at 3.19 Å", "Rh1 and Rh2": "4 P at 2.46 Å, 4 Rh at 2.92 Å and 4 La at 3.26 Å [RhP₄ tetrahedron, angles 107 to 114°]", "Rh3": "3 P (1 at 2.38 and 2 at 2.41 Å), 2 Co at 2.41 Å and 4 La at 3.16 Å", "P1": "4 Rh at 2.41 Å, 4 Co at 2.92 Å and 4 La at 3.19 Å", "P2": "5 Rh (1 at 2.38 and 4 at 2.46 Å) and 4 La at 3.16 Å"}, "lowest_mixture_of_other_formulas": [{"formula": "La7Rh17P12", "space_group": "C2/m", "share_of_atoms": 0.72, "formation_energy_eV_per_atom": -1.214, "structure_is_by_analogy": true}, {"formula": "LaRhP", "space_group": "I4_1md", "share_of_atoms": 0.18, "formation_energy_eV_per_atom": -1.399, "structure_is_from": "the Materials Project"}, {"formula": "Co", "share_of_atoms": 0.1}], "energy_above_that_mixture_meV_per_atom": 73}, "structure": {"cell": {"a": 4.136, "c": 9.896}, "sites": [["La", "2g", 0, 0.5, 0.2455], ["Co", "1a", 0, 0, 0], ["Rh", "1c", 0.5, 0.5, 0.5], ["Rh", "1d", 0, 0, 0.5], ["Rh", "2g", 0, 0.5, 0.8755], ["P", "1b", 0.5, 0.5, 0], ["P", "2g", 0, 0.5, 0.6348]], "relaxed_in": "r²SCAN", "before_relaxation": {"source": "a calculated one from the Alexandria database", "space_group": "P-4m2", "cell": {"a": 4.156, "c": 9.877}, "sites": [["La", "2g", 0, 0.5, 0.2438], ["Co", "1a", 0, 0, 0], ["Rh", "1c", 0.5, 0.5, 0.5], ["Rh", "1d", 0, 0, 0.5], ["Rh", "2g", 0, 0.5, 0.8756], ["P", "1b", 0.5, 0.5, 0], ["P", "2g", 0, 0.5, 0.6354]]}}, "notes_on_the_results": {"notes": ["Through its 6 P, La shares faces with 2 La, edges with 2 La, 2 Co and 9 Rh, and corners with 8 La (La–P–La 125 to 136°), 4 Co and 10 Rh. Through its 4 P, Co shares edges with 4 La, 4 Co and 4 Rh, and corners with 8 La, 4 Co (Co–P–Co 180°) and 8 Rh. Through their 4 P, Rh1 and Rh2 each share edges with 4 La and 4 Rh, and corners with 8 La and 8 Rh (Rh–P–Rh 114 to 123°). Through its 3 P, Rh3 shares edges with 5 La and 2 Co, and corners with 2 La, 4 Co and 10 Rh (Rh–P–Rh 105 to 123°).", "The formation energy is relative to double hcp La, ferromagnetic fcc Co (lower in r²SCAN than its usual form), fcc Rh and black P (measured enthalpies usually start from red P or else from white P, which lies higher).", "The magnetic order is undecided, since the lowest states are too close to rank with confidence."]}, "run_times": {"relaxation_and_ground_state": ["The learned potential PET-OMat, first guess at the structure, which DFT may not use (10 atoms): 7 s on 4 vCPUs (Intel Xeon).", "r²SCAN single point, 8 runs: from 15 s (10 atoms, 196 k-points, light settings) to 75 s (20 atoms, 98 k-points, spin-polarised, light settings) on 4 vCPUs (Intel Xeon), summing to 4.7 min.", "r²SCAN single point, 8 runs (spin-polarised): from 15 s (20 atoms, 108 k-points, light settings) to 8.3 min (40 atoms, 216 k-points) on 16 vCPUs, summing to 14 min.", "r²SCAN relaxation, 2 runs (spin-polarised, 5 steps): 12 s (10 atoms, 256 k-points) and 3.8 min (40 atoms, 60 k-points) on 16 vCPUs.", "r²SCAN single point with band energies (10 atoms, 864 k-points, bands at 144 k-points, spin-polarised): 59 s on 16 vCPUs (Intel Xeon).", "Together these used 5.3 vCPU-hours."]}}